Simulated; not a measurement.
{"formula": "Cr2O3", "space_group": "R-3c", "property": "core-level binding energy in X-ray photoemission", "of": {"line": "O 1s"}, "method": {"name": "HSE06 without the valence electrons' spin–orbit coupling, with a core electron taken out of one atom in a supercell of 80 atoms, and the valence electrons relaxed (ΔSCF)", "program": "dft", "known_error": "In our tests without moments, this calculation in HSE06 missed 25 measured lines of B to Ti by 0.45 eV on average, mostly on the low side."}, "notes": ["The spins were started in the crystal's antiferromagnetic order, but without its U.", "Counted from the valence band's top, an energy tells as much of that top as of the atom's charge, and a spectrum that is counted from the Fermi level would lie higher.", "The energies are the calculation's own, with no measured line to set their scale. In the supercell, the DFT code's search for a lower state of the electrons was off. Satellites, vibrations and surfaces are left out.", "The remaining notes are on the crystal's structure and ground state.", "In our tests on oxides, the gap in r²SCAN with a U missed measured ones by 0.5 eV on average, and was about as often too wide as too narrow.", "r²SCAN+U can choose the wrong magnetic order, or give one to a crystal that really has none."], "values": {"binding_energy_from_the_valence_band_top_eV": 527.34, "counted_from": "the valence band's top"}, "structure": {"cell": {"a": 4.967, "c": 13.635}, "sites": [["Cr", "12c", 0, 0, 0.1525], ["O", "18e", 0.3057, 0, 0.25]], "relaxed_in": "r²SCAN+U (U = 1 eV on Cr)", "starting_structure": "a measured one from the Crystallography Open Database"}, "ground_state": {"method": "r²SCAN+U", "program": "dft", "energy_above_hull_meV_per_atom": 0, "magnetic_order": "antiferromagnetic"}, "notes_on_the_results": {"notes": ["The same calculation in plain r²SCAN gives 529.32 eV. Part of that difference is the core's own, and alike in all of the element's crystals.", "The hole leaves the supercell charged. The DFT code adds 0.34 eV for its periodic images, with the electrons' permittivity of 6.6 to 6.9 that it gives in PBEsol+U."]}, "run_times": {"this_property": ["HSE06 single point (10 atoms, 72 k-points, spin-polarised): 22 s on 16 vCPUs (AMD EPYC).", "PBEsol+U DFPT permittivity and Born charges with their ground state (10 atoms, 98 k-points, further k-points of its own for the field's response, spin-polarised): 27 s on 4 vCPUs (AMD EPYC).", "pydefect, image-charge correction: 2 s on 4 vCPUs (AMD EPYC).", "HSE06 ΔSCF core-level binding energy from a ground state and a core-hole run (80 atoms, 9 k-points, spin-polarised): 34 min on 32 vCPUs (AMD EPYC).", "r²SCAN+U single point (10 atoms, 72 k-points, spin-polarised): 7 s on 4 vCPUs (AMD EPYC).", "r²SCAN single point (10 atoms, 72 k-points, spin-polarised): 7 s on 4 vCPUs (AMD EPYC).", "r²SCAN ΔSCF core-level binding energy from a ground state and a core-hole run (80 atoms, 9 k-points, spin-polarised): 3.9 min on 16 vCPUs (AMD EPYC).", "Together these used 19 vCPU-hours."]}}